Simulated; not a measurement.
{"formula": "Bi2O2(SO4)", "space_group": "C2/c", "property": "refractive index and optical absorption", "method": {"name": "r²SCAN by independent particles, moved to HSE06's gap, without excitons, local fields, phonons or spin–orbit coupling", "program": "dft", "known_error": "In our tests on 54 crystals with direct gaps over 1.2 eV, it missed the refractive index measured below the gap by 3% on average, while Abbe numbers were about a quarter too high, and absorption near the edge was often only half the measured."}, "notes": ["If p, d or f levels of Bi form a band edge, spin–orbit coupling mixes them, which can brighten a weak or forbidden transition, though not one that parity forbids, and can shrink the spread between polarisations.", "The onsets share the error of HSE06's gap. In our tests on 56 compounds of Tl, Pb or Bi, HSE06 without spin–orbit coupling missed the measured gap by 0.5 eV on average, and was usually too wide.", "The remaining notes are on the crystal's structure and ground state.", "With spin–orbit coupling a gap in r²SCAN is usually too narrow, so it needn't be nearer the real one than the gap without."], "caution": "Some of these results are doubtful; see the notes after them.", "values": {"refractive_index_at_long_wavelengths": 2.16, "electronic_permittivity": 4.65, "refractive_index_at_589_nm": 2.22, "refractive_index_at_589_nm_by_polarisation": {"perpendicular to the bc plane": 2.16, "along b": 2.25, "along c": 2.25}, "birefringence_at_long_wavelengths": 0.085, "birefringence_at_589_nm": 0.095, "abbe_number": 26, "onset_of_direct_absorption_at_1_per_μm_eV": 4.45, "onset_above_band_gap_eV": 0.41, "onset_of_direct_absorption_at_10_per_μm_eV": 4.75, "direct_absorption_at_589_nm_per_μm": 0, "efficiency_of_an_ideal_solar_cell_0.5_μm_thick_by_direct_absorption_percent": 0.0}, "structure": {"cell": {"a": 14.228, "b": 4.229, "c": 8.189, "beta": 106.65}, "sites": [["Bi", "8f", 0.1678, -0.0116, 0.0835], ["S", "4e", 0, 0.45, 0.25], ["O", "8f", 0.0084, 0.2461, 0.4006], ["O", "8f", 0.09, 0.3559, 0.7825], ["O", "8f", 0.2481, 0.4734, 0.6221]], "relaxed_in": "r²SCAN", "starting_structure": "a calculated one from the Open Quantum Materials Database"}, "ground_state": {"method": "r²SCAN", "program": "dft", "energy_above_hull_meV_per_atom": 0, "magnetic_order": "none"}, "notes_on_the_results": {"notes": ["Every transition is moved up by 0.76 eV, which makes the least direct gap 4.34 eV, as in HSE06. The band gap in HSE06 is 4.03 eV, and without phonons nothing is absorbed between the two.", "The transition across r²SCAN's least direct gap, at Γ, is weak: its Kane energy 2|p|²/m is 0.76 eV, as a mean over polarisations. The first transition at that point whose mean Kane energy is 1 eV or more lies 1.66 eV higher.", "Some polarisation reaches 1 per μm at 4.36 eV, and at 4.66 eV all of them do, a spread of 0.30 eV.", "Up to 11 eV, the mean ε₂, smoothed, has peaks of 8.2 at 6.1 eV and 7.0 at 7.8 eV.", "Spin–orbit coupling, which is left out, narrows the least direct gap by 0.44 eV, and may move the onsets by as much.", "The remaining notes are on the crystal's structure and ground state.", "Without spin–orbit coupling, a wide gap in r²SCAN of an oxide of Bi is typically within about 10% of the measured edge of absorption."]}, "run_times": {"this_property": ["HSE06 single point with band energies (18 atoms, 25 k-points, bands at 5 k-points): 37 s on 16 vCPUs (AMD EPYC).", "r²SCAN single point with independent-particle optics, 2 runs (18 atoms, 80 k-points): 24 s (1 k-point for the optics, 31 empty bands) and 17 min (52 empty bands) on 4 vCPUs (Intel Xeon).", "Together these used 80 vCPU-minutes."]}}